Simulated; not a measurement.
{"property": "core-level binding energies and their shifts (XPS)", "surface": "bare β-Si₃N₄(10-10)", "species": "SiH4 (silane), after a reaction on the surface. It is split into SiH3 (bonded to the surface's N) and H (bonded to the surface's Si). Within the adsorbate 1 Si–H bond opened. Within the slab 3 Si–N bonds opened and 1 Si–N bond formed.", "structure_from": "r²SCAN+rVV10 in our DFT code relaxed it, after a search with a learned potential. That search was for the whole adsorbate and met this product on the way, so other products may lie lower, and the barrier to it wasn't calculated. In that functional it lies at -3.73 eV from the clean slab and the free adsorbate.", "series": ["Core levels of the products of the adsorption of the hydrides of Si, P, S and Cl on bare β-Si₃N₄(10-10), changing the element", "Core levels of the products of the adsorption of the chlorosilanes on bare β-Si₃N₄(10-10), changing the number of Cl"], "slab": "The slab was cut from the bulk crystal, with six planes of Si. Its lowest layers are held at the bulk's places, and their cut bonds are capped with H. Its top was annealed with the learned potential PET-MAD-S 1.6, and r²SCAN+rVV10 then chose among several forms. Here its cell has 37 Si, 48 N and 16 H in all, on 1.32 nm², which makes 0.76 of the added species per nm². This is the cleaved face, on which half of the threefold Si atoms have sunk towards a fourth N. It has states in the gap.", "definition": "A binding energy is the energy that takes one electron out of that atom's core shell, with the other electrons relaxed and the nuclei held, as in the main line of an X-ray photoelectron spectrum (XPS). It counts from the clean face's vacuum level, with the substrate's own lines held where they are on the clean face, as spectra are aligned in practice. A measured spectrum counts from the sample's Fermi level, and so lies several eV lower, so it's the distances between the lines here, the substrate's included, that compare with one. A shift is this line less the other, so that a positive one is a higher binding energy. Its initial-state part is the change in the depth of the shell's Kohn–Sham level without a hole, and its final-state part is the rest, which is negative where the hole is better screened. Satellites, multiplets and vibrations are left out.", "method": "Plane-wave PAW DFT in VASP 6.6.1, in r²SCAN, HSE06 and PBEsol, all on that one structure, with a cutoff of 450 eV, real-space projectors, Gaussian smearing of 0.05 eV, the Γ point, and the Coulomb kernel cut off across the vacuum. The PAW files are Si_GW, N_GW and H. Each energy is the difference of two self-consistent total energies, with and without the hole (ΔSCF). The hole is spherical and has no spin, and the rest of the core is frozen. The runs have no spin. The electron leaves the slab. Our own classical correction turns the thin slab, with a hole in every cell, into a thick solid with one hole. It treats the hole as a charge in a layered dielectric (after Komsa and Pasquarello, Phys. Rev. Lett. 110, 095505, 2013), whose permittivity is the slab's own answer to a field in r²SCAN. With a hole the bands' fillings are held, with few or no empty bands, so VASP's warnings of too few bands and of their order are expected. The energy is minimised until a step gains under 3 meV, or for at most 16 steps (twice, if those still gain over 30), in PBEsol from the ground state's orbitals, and then in each other functional from the last one's. That aims at the state which grows out of the ground state, though where the hole pulls an empty level down, electrons can drift into it. Charges are Bader's, from critic2, and count the hole's own. They're only a rough guide to a shift, since a hole makes its atom's basin swell, and the border between two atoms of one element moves easily. So a species' gain of Bader electrons overstates what the hole draws from the slab, most of all where its atom is bonded to the surface. A bond here is a distance within about 0.4 Å of the sum of two covalent radii. For H that is 0.3 Å, so a line's fragment may be named without an H that bridges to the surface.", "scale": "The calculation gives only differences, so each functional is made to match one measured line of each element, which no shift depends on: Si 2p3/2 at 107.1 eV in SiH4 gas (our estimate from the 107.3 eV that Ozaki et al., 2016 give for Si 2p, which we take for the doublet's centre); N 1s at 405.52 eV in NH3 gas (as given by Jana and Herbert, 2023).", "known_errors": "Our lab check was on OH, water and small molecules on oxides, half of them on TiO₂. r²SCAN missed 14 measured shifts between two lines of one element in one sample by 0.30 eV on average, or 11% of their mean size (HSE06 by 0.31 eV and PBEsol by 0.29 eV), and by 1.1 at most, and had the right sign in 14 of the 14 of 0.2 eV or more. It missed 4 distances between lines of unlike elements by 0.34 eV on average, or 0.16% (HSE06 by 0.26 eV and PBEsol by 0.53 eV), and by 0.5 at most. That met our own marks. It had no case like this one, with such a species on this sort of substrate, so these values' errors may be larger. On the molecules by which we chose the PAW files, r²SCAN's shifts differed on average from those of all-electron PySCF, whose whole core relaxes, by 0.18 eV for Si (7%; 6 molecules; 0.11 eV in the final-state part alone) and 0.04 eV for N (1%; 8 molecules; 0.02 eV in the final-state part alone). In tests on a few insulators and semiconductors, a line moved by 0.03 eV on average and 0.16 at most with the holes twice as far apart, at the same coverage (21 holes, in PBEsol); by 0.03 eV on average and 0.10 at most with a thicker slab (9 holes, in PBEsol); by 0.01 eV on average and 0.08 at most with a finer k-mesh (15 holes, in PBEsol); by 0.03 eV on average and 0.13 at most with a cutoff of 600 eV and exact projectors (9 holes, in r²SCAN). Between our thin slabs of one compound, the distance of the substrate's own lines from each other varies by up to about 0.4 eV (0.7 in SrTiO₃). No shift of a surface species from a free molecule was checked against measurements, and such a one also has the error of the face's vacuum level. The lines are for this coverage, and include the field of the species in the other cells. In three PBEsol tests outside metals, a quarter of the coverage moved a line by 0.14 to 0.37 eV, or 14 to 27% of the species' change to the vacuum level. A line also depends on its structure: bonds 0.02 Å shorter moved one molecule's Hf 4f by 0.22 eV.", "not_calculated": "The lines of 2 further sorts of atom in or beside the species.", "substrate": {"about": "Its own lines are of a hole on one atom near the clean slab's middle, which is only 2 Å under its outermost atoms, moved by their initial-state shifts to the mean of that element's atoms there.", "binding_energy_eV": {"Si 2p3/2": {"r²SCAN": 107.39, "HSE06": 107.44, "PBEsol": 107.27}, "N 1s": {"r²SCAN": 403.51, "HSE06": 403.59, "PBEsol": 403.66}}, "standard_deviation_of_those_atoms'_levels_in_r²SCAN_eV": {"Si": 0.34, "N": 0.62}, "electronic_permittivity_in_the_slab's_middle_in_r²SCAN": 4.0, "change_of_the_vacuum_level_from_the_clean_face's_in_r²SCAN_eV": -0.34}, "lines": [{"line": "Si 2p3/2", "atom": "Si1", "which_is": "Si in SiH3, bonded to 3 H, and to N of the surface", "atoms_like_it_with_itself": 1, "bond_lengths_ang": {"H": [1.48, 1.48, 1.48], "surface N": [1.75]}, "height_over_the_clean_face's_outermost_heavy_atom_ang": 1.7, "binding_energy_eV": {"r²SCAN": 106.51, "HSE06": 106.54, "PBEsol": 106.44}, "shifts": [{"from": "the substrate's own line", "eV": {"r²SCAN": -0.88, "HSE06": -0.89, "PBEsol": -0.83}, "initial-state_part_in_r²SCAN_eV": -1.32, "final-state_part_in_r²SCAN_eV": 0.44}, {"from": "free SiH4's Si bonded to 4 H", "eV": {"r²SCAN": -0.59, "HSE06": -0.56, "PBEsol": -0.66}, "initial-state_part_in_r²SCAN_eV": 0.93, "final-state_part_in_r²SCAN_eV": -1.52}], "in_r²SCAN": {"bader_charge_without_and_with_the_hole_e": [2.73, 2.06], "species'_gain_of_bader_electrons_with_the_hole": 0.36, "correction_for_the_hole's_images_already_included_eV": 2.18}}, {"line": "N 1s", "atom": "N2", "which_is": "surface N bonded to 2 Si, and to Si of the species", "atoms_like_it_with_itself": 1, "bond_lengths_ang": {"Si": [1.68, 1.71], "species Si": [1.75]}, "height_over_the_clean_face's_outermost_heavy_atom_ang": 0.0, "binding_energy_eV": {"r²SCAN": 403.07, "HSE06": 403.14, "PBEsol": 403.22}, "shifts": [{"from": "the substrate's own line", "eV": {"r²SCAN": -0.44, "HSE06": -0.44, "PBEsol": -0.44}, "initial-state_part_in_r²SCAN_eV": -0.61, "final-state_part_in_r²SCAN_eV": 0.17}], "in_r²SCAN": {"bader_charge_without_and_with_the_hole_e": [-2.3, -1.73], "correction_for_the_hole's_images_already_included_eV": 1.96}}, {"line": "Si 2p3/2", "atom": "Si3", "which_is": "surface Si bonded to H and 3 N", "atoms_like_it_with_itself": 1, "bond_lengths_ang": {"H": [1.47], "N": [1.71, 1.72, 1.74]}, "height_over_the_clean_face's_outermost_heavy_atom_ang": 0.5, "binding_energy_eV": {"r²SCAN": 107.35, "HSE06": 107.4, "PBEsol": 107.25}, "shifts": [{"from": "the substrate's own line", "eV": {"r²SCAN": -0.04, "HSE06": -0.03, "PBEsol": -0.02}, "initial-state_part_in_r²SCAN_eV": -0.29, "final-state_part_in_r²SCAN_eV": 0.25}], "in_r²SCAN": {"bader_charge_without_and_with_the_hole_e": [3.0, 2.78], "correction_for_the_hole's_images_already_included_eV": 1.98}}, {"line": "Si 2p3/2", "atom": "Si4", "which_is": "surface Si bonded to 3 N", "atoms_like_it_with_itself": 2, "bond_lengths_ang": {"N": [1.63, 1.64, 1.67]}, "height_over_the_clean_face's_outermost_heavy_atom_ang": -0.1, "binding_energy_eV": {"r²SCAN": 108.43, "HSE06": 108.62, "PBEsol": 108.27}, "shifts": [{"from": "the substrate's own line", "eV": {"r²SCAN": 1.04, "HSE06": 1.19, "PBEsol": 1.0}, "initial-state_part_in_r²SCAN_eV": 1.03, "final-state_part_in_r²SCAN_eV": 0.01}], "in_r²SCAN": {"bader_charge_without_and_with_the_hole_e": [2.97, 2.84], "range_of_the_like_atoms'_initial-state_shifts_from_this_one_eV": [0.0, 0.3], "correction_for_the_hole's_images_already_included_eV": 1.88}}, {"line": "N 1s", "atom": "N5", "which_is": "surface N bonded to 3 Si", "atoms_like_it_with_itself": 1, "bond_lengths_ang": {"Si": [1.72, 1.75, 1.75]}, "height_over_the_clean_face's_outermost_heavy_atom_ang": -2.0, "binding_energy_eV": {"r²SCAN": 402.77, "HSE06": 402.81, "PBEsol": 402.93}, "shifts": [{"from": "the substrate's own line", "eV": {"r²SCAN": -0.74, "HSE06": -0.78, "PBEsol": -0.73}, "initial-state_part_in_r²SCAN_eV": -0.7, "final-state_part_in_r²SCAN_eV": -0.04}], "in_r²SCAN": {"bader_charge_without_and_with_the_hole_e": [-2.32, -1.74], "correction_for_the_hole's_images_already_included_eV": 1.81}}, {"line": "N 1s", "atom": "N6", "which_is": "surface N bonded to 3 Si", "atoms_like_it_with_itself": 2, "bond_lengths_ang": {"Si": [1.74, 1.76, 1.77]}, "height_over_the_clean_face's_outermost_heavy_atom_ang": -2.0, "binding_energy_eV": {"r²SCAN": 403.25, "HSE06": 403.32, "PBEsol": 403.38}, "shifts": [{"from": "the substrate's own line", "eV": {"r²SCAN": -0.26, "HSE06": -0.26, "PBEsol": -0.28}, "initial-state_part_in_r²SCAN_eV": -0.11, "final-state_part_in_r²SCAN_eV": -0.15}], "in_r²SCAN": {"bader_charge_without_and_with_the_hole_e": [-2.32, -1.74], "range_of_the_like_atoms'_initial-state_shifts_from_this_one_eV": [0.0, 0.3], "correction_for_the_hole's_images_already_included_eV": 1.81}}], "agreement_of_the_functionals": {"shifts_whose_sign_they_agree_on": 6, "shifts_whose_sign_they_disagree_on": 0, "other_shifts_within_0.1_eV_of_zero_in_one_or_more": 1, "their_mean_span": "0.06 eV, or 11% of the shifts' mean size"}, "clean_face's_top_atoms'_binding_energies_in_r²SCAN_eV": ["N bonded to 2 Si, 0.0 Å deep: 400.91", "Si bonded to 3 N, 0.1 Å deep: 108.28", "N bonded to 3 Si, 0.4 Å deep: 403.96", "Si bonded to 4 N, 0.7 Å deep: 106.92", "Si bonded to 4 N, 0.6 Å deep: 108.38", "N bonded to 4 Si, 1.9 Å deep: 404.13"], "structure": {"about": "In Å, with z along the outward normal. The atoms with lines are numbered, and the rest of the species and the slab's nearest atoms follow.", "cell_ang": [[11.558, 0.0, 0.0], [-1.572, 11.451, 0.0], [0.0, 0.0, 19.0]], "atoms": ["Si1 0.00 0.00 0.00", "N2 0.20 0.07 -1.74", "Si3 3.88 2.05 -1.23", "Si4 1.12 -5.55 -1.84", "N5 5.34 3.68 -3.76", "N6 2.48 -3.98 -3.73", "H -1.43 0.02 0.38", "H 0.69 1.20 0.54", "H 0.62 -1.23 0.55", "H 3.82 1.94 0.23", "N 0.04 -6.76 -2.04", "N 2.73 -5.88 -1.76", "N 0.56 -3.98 -1.77", "Si -0.64 -0.93 -2.81", "Si 1.24 1.21 -2.45", "N 3.39 3.60 -1.77", "Si 5.17 3.54 -5.47", "N 2.87 0.90 -2.00", "Si 2.37 -4.10 -5.47", "N 5.51 1.75 -1.77", "Si 4.40 4.71 -2.70", "Si 6.50 2.88 -2.73", "Si 1.59 -2.82 -2.75", "Si 3.72 -4.72 -2.71", "N 1.03 1.00 -4.16", "N 6.22 4.74 -6.14", "N -1.90 1.89 -1.72", "N 5.72 1.95 -5.92", "N -1.61 -2.05 -1.76", "N 3.41 -2.90 -6.14", "N 2.91 -5.68 -5.92", "N 0.72 -3.77 -5.92", "N 3.53 3.86 -5.92"]}, "run_times": ["the ground state of a slab in VASP, in PBEsol and then r²SCAN and then HSE06, with its answer to a field (101 atoms): 807 s on 16 vCPUs (Intel Xeon).", "a core hole of a slab in VASP, in PBEsol and then r²SCAN and then HSE06, 6 runs (101 atoms): 225 to 406 s each on 16 vCPUs (AMD EPYC, Intel Xeon)."]}